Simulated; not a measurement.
{"material": "amorphous B₄₆H₃₈N₁₆ at 1.966 g/cm³", "nominal_atomic_percent": {"B": 46.0, "H": 38.0, "N": 16.0}, "how_its_cells_were_made": "Learned potentials (NEPs) cooled 6 melts of about 135 atoms (starting temperature 3100 to 3300 K) at 6.8 to 7.2 K/ps, at the stated density. Of several coolings of each, the amorphous one of lowest energy was annealed by the learned potential PET-MAD. The amorphous ones were 5 from NEP89. VASP, in r²SCAN+rVV10 without spin, then relaxed each glass's atoms at 0 K. Springs hindered gas molecules from forming while it was hot. The density is an input. So fast a quench leaves far more dangling bonds than a real film has, and the composition may really crystallise or unmix.", "remarks": ["Some of these results are doubtful; see the notes after them."], "cell": "Number 4 of 5. One cell's values scatter about the glass's.", "atoms_in_the_cell": {"B": 62, "H": 52, "N": 22}, "structure": {"method": "A learned potential's quench, last relaxed in r²SCAN+rVV10 by our DFT code.", "cubic_cell_side_angstrom": 9.549, "positions_angstrom": {"B": [[1.53, 2.55, 5.07], [1.3, 0.63, 6.54], [4.72, 4.04, 5.28], [8.46, 1.7, 5.33], [4.0, 8.12, 3.56], [4.07, 5.09, 6.52], [6.72, 5.87, 6.13], [8.95, 1.28, 3.76], [7.52, 2.68, 2.21], [4.21, 8.46, 1.84], [1.59, 2.67, 9.23], [4.06, 7.19, 9.24], [8.7, 6.6, 3.22], [4.6, 0.52, 6.09], [2.38, 6.65, 1.35], [6.37, 4.55, 5.01], [2.75, 7.82, 6.13], [5.77, 8.87, 5.67], [9.55, 3.0, 6.0], [1.66, 0.62, 4.85], [1.18, 2.24, 6.84], [8.64, 7.58, 0.75], [5.1, 5.08, 3.92], [4.04, 2.17, 8.26], [1.54, 1.79, 1.94], [3.98, 6.7, 5.99], [5.62, 7.22, 5.74], [9.42, 8.0, 5.68], [6.3, 6.25, 4.46], [3.23, 1.7, 1.22], [8.97, 4.09, 3.52], [2.69, 8.75, 4.6], [4.49, 9.53, 4.43], [4.48, 0.49, 1.23], [1.49, 7.46, 5.02], [6.94, 9.14, 9.07], [7.96, 5.06, 1.46], [6.59, 2.1, 0.03], [9.43, 0.23, 5.54], [2.77, 9.54, 1.38], [1.98, 8.82, 7.37], [6.09, 6.7, 0.24], [4.6, 6.73, 4.33], [9.23, 1.47, 6.84], [2.69, 8.05, 2.3], [5.17, 1.72, 2.09], [5.11, 1.4, 3.75], [5.29, 6.16, 7.07], [1.1, 1.56, 3.57], [7.6, 4.64, 9.22], [2.17, 5.51, 8.58], [1.18, 7.38, 6.74], [5.3, 0.0, 2.72], [8.01, 0.45, 1.5], [3.66, 5.35, 4.87], [5.73, 4.49, 6.66], [0.25, 8.82, 7.11], [5.65, 4.16, 1.24], [9.53, 2.76, 4.31], [2.99, 0.0, 6.11], [2.15, 4.22, 1.38], [6.36, 3.18, 7.59]], "H": [[1.39, 2.84, 7.9], [0.32, 1.12, 0.35], [6.39, 9.2, 8.03], [5.98, 1.97, 4.29], [7.16, 3.75, 4.69], [2.45, 3.25, 4.87], [1.82, 8.9, 2.42], [9.42, 7.51, 3.37], [9.54, 7.41, 9.49], [4.61, 6.48, 1.67], [4.11, 8.26, 8.72], [9.14, 4.06, 6.36], [8.68, 4.66, 0.31], [5.13, 4.63, 2.71], [0.28, 6.43, 8.35], [2.32, 8.91, 8.47], [0.62, 4.39, 0.14], [0.08, 5.53, 4.82], [2.56, 5.08, 4.55], [6.72, 7.28, 2.69], [3.61, 4.09, 8.23], [0.17, 6.03, 1.64], [2.45, 4.0, 7.13], [5.1, 1.57, 6.21], [2.94, 3.11, 2.94], [4.43, 2.25, 3.09], [7.81, 6.01, 6.56], [2.69, 1.03, 8.94], [0.5, 5.36, 7.13], [6.86, 2.5, 6.77], [7.53, 7.31, 8.51], [5.2, 9.17, 6.82], [7.81, 5.41, 8.34], [6.39, 9.11, 2.6], [2.2, 9.28, 0.39], [4.89, 0.31, 0.15], [1.5, 6.55, 4.31], [9.37, 8.73, 2.34], [8.28, 2.84, 8.48], [7.3, 1.76, 5.36], [0.56, 8.28, 4.61], [8.47, 7.37, 5.5], [4.34, 2.94, 5.16], [4.96, 5.36, 8.86], [4.53, 4.25, 0.81], [7.3, 7.97, 4.0], [8.65, 1.33, 7.84], [5.69, 1.29, 7.86], [9.07, 8.85, 8.04], [2.08, 5.47, 3.06], [3.65, 2.41, 7.19], [6.83, 9.4, 5.52]], "N": [[8.79, 8.84, 1.52], [3.06, 4.67, 7.6], [8.15, 3.93, 2.34], [2.98, 1.98, 9.26], [0.71, 2.01, 0.65], [8.03, 1.39, 2.59], [5.46, 2.08, 8.47], [4.89, 7.27, 1.08], [7.23, 7.05, 3.55], [0.97, 6.1, 7.66], [2.74, 6.5, 9.49], [6.61, 5.24, 0.78], [8.74, 6.31, 1.7], [2.66, 2.98, 1.97], [5.17, 6.31, 8.58], [2.03, 5.43, 2.05], [7.4, 3.23, 8.81], [6.16, 2.73, 1.45], [9.16, 5.39, 3.95], [7.28, 7.67, 9.44], [7.24, 0.74, 0.27], [1.62, 4.2, 9.53]]}}, "density": {"method": "It's an input.", "g_per_cm3": 1.97}, "pressure": {"method": "The static pressure at that density, in r²SCAN+rVV10 by our DFT code.", "known_error": "It was within 1.5 GPa of VASP's in 19 films. It depends on the quench, and isn't a prediction of a deposited film's stress.", "gpa": 7.6}, "thermal_conductivity": {"method": "Calculated by the harmonic theory of Allen and Feldman, in r²SCAN+rVV10 without spin, by our plane-wave PAW DFT code. That relaxed the cell's atoms again at its volume, to 0.003 eV/Å, and found its force constants by perturbation theory, at 500 eV and the k-point (¼, ¼, ¼). They were interpolated to 4×4×4 wavevectors, with the long-ranged forces of the Born charges. A mode's diffusivity sums its couplings to the others by the heat flux, and we gave that sum's delta function a Gaussian's standard deviation of 2.1 meV, which is four spacings of the lower half of the modes. The modes have Bose–Einstein statistics, and the structure is frozen at every temperature. Anharmonicity, the long free paths of sound waves, any electrons' heat and a film's interfaces are left out.", "known_error": "It failed its check, and can read far too low. For 17 films of silicon nitride, silicon and carbon at room temperature, it gave a median 0.7 of the measured value, and 0.4 to 1.0 for eight in ten. It told them apart no better than one constant does. Hydrogenated silicon came out at a third of the measured value, and a bulk diamond-like carbon at under a tenth. Three carbon films read 0.8 to 1.5 at room temperature, and 0.4 to 0.9 at 100 K.", "cautions": ["Some of these results are doubtful; see the notes after them."], "at_300_k_w_per_m_k": 0.993, "along_x_y_and_z_at_300_k_w_per_m_k": [0.695, 1.32, 0.968], "by_temperature_w_per_m_k": {"100 K": 0.355, "150 K": 0.55, "200 K": 0.721, "250 K": 0.869, "300 K": 0.993, "400 K": 1.18, "500 K": 1.3, "600 K": 1.38}, "notes_on_the_results": {"cautions": ["In this cell, halving or doubling the Gaussian changes the value at 100 K by 21%."]}}, "dielectric_response": {"method": "Perturbation theory in r²SCAN+rVV10 by our DFT code, on a shifted 2×2×2 mesh, with the ions' part from the harmonic modes at Γ. One soft mode can dominate that part in a cell.", "known_error": "These weren't checked against measurements, and defect levels in a quenched cell's gap can inflate them. In 16 cells the electronic constant was a median 7% above that of a method in VASP, and the static one 11%.", "electronic_dielectric_constant": 5.05, "static_dielectric_constant": 7.3, "mean_born_charges_e": {"B": 0.67, "H": -0.02, "N": -1.83}}, "notes_on_the_results": {"remarks": ["1 of the 6 melts ended with crystallites or stacked layers, and is left out."]}, "run_times": ["r²SCAN+rVV10 relaxation, perturbation theory with a field and Allen–Feldman sums in our DFT code (136 atoms): 583 s on 16 vCPUs (AMD EPYC)."]}